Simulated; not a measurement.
{"material": "amorphous Hf₇₆Sc₁₈Zr₆ oxide", "family": "amorphous high-κ oxides", "design": {"base": "Hf", "second": "Zr", "second_percent": 6, "third": "Sc", "third_percent": 18, "fourth": null, "fourth_percent": 0, "nitrogen": 0}, "nominal_atomic_percent": {"Hf": 26.12, "O": 65.64, "Sc": 6.19, "Zr": 2.06}, "method": "One cell of this glass, which learned potentials quenched from the melt and DFT then relaxed. One cell's values scatter about the glass's. Springs kept the hot anions from pairing. So fast a quench leaves more disorder than a real glass has, and the composition may really crystallise or unmix. VASP then calculated the cells in r²SCAN+rVV10 at one k-point, without spin. A cell counts as relaxed if no force is over 0.15 eV/Å. A learned potential proposes how the ions follow a strain or a field, and directions in which it slides are pinned. That can leave one cell's modulus a fifth too high. The moduli are Voigt's averages, an upper bound. Neighbours are counted within 1.32 times the cation's usual distance to its three nearest anions, and their means are over the cations. The mean bond length averages each kind of bond's median. The formation energy is from the elements' crystals and molecules, whose runs had their own cutoff and k-meshes, with no correction. The electrons' responses are plain r²SCAN's. The spectrum is of independent electrons on a finer mesh, with the empty bands raised by HSE06's shift. Tauc's line is fitted where α is 30,000 to 200,000 per cm, and no gap is given where it ends well below the cells' lowest transitions. The index is at 633 nm, from ε∞ in a finite field, with that spectrum's dispersion.", "check_against_measurements": {"summary": "Against measurements on dense films and bulk glasses of oxides and oxynitrides, this method's mean error, and its root-mean-square error in a change, were: density 1% low and 5% (45 cases); Young's modulus 18% low and 21% (29 cases); index 1% high and 3% (34 cases); dielectric constant κ 3% low and 37% (76 cases); Tauc gap 13% low and 23% (31 cases, and 1 with no value). Over amorphous materials of all sorts, they were 1% high and 2% for 50 bond lengths, and 1% high and 13% for 53 coordination numbers. No formation energy or thermal conductivity was compared.", "properties": {"density": {"bar": "met", "least_change_taken_as_resolved": "12%"}, "Young's modulus": {"bar": "missed, with an error in a change of 21% (23% among films), against a bar of 11% and 64% for predicting no change", "least_change_taken_as_resolved": "26%"}, "refractive index": {"bar": "missed, with an error in a change of 4.1% among films, against a bar of 3.5% and 19% for predicting no change", "least_change_taken_as_resolved": "7%"}, "dielectric constant κ": {"bar": "missed, with an error in a change of 37% (45% among films), against a bar of 15% and 90% for predicting no change", "least_change_taken_as_resolved": "57%"}, "Tauc gap": {"bar": "missed, with an error in a change of 23%, against a bar of 9% and 39% for predicting no change", "least_change_taken_as_resolved": "26%"}, "mean bond length": {"bar": "missed, with an error in a change of 2.7% among films, against a bar of 2% and 22% for predicting no change", "least_change_taken_as_resolved": "4%"}, "mean coordination number": {"bar": "missed, with an error in a change of 13% (15% among films), against a bar of 10% and 69% for predicting no change", "least_change_taken_as_resolved": "17%"}}}, "atoms_in_the_cell": {"Hf": 26, "O": 65, "Sc": 6, "Zr": 2}, "density_g_per_cm3": 8.182, "youngs_modulus_gpa": 138.416, "mean_coordination": 6.265, "mean_bond_length_angstrom": 2.097, "formation_energy_ev_per_atom": -3.723, "static_dielectric_constant": 18.914, "refractive_index": 2.075, "tauc_gap_ev": 5.472, "bulk_modulus_gpa": 111.741, "shear_modulus_gpa": 53.502, "electronic_dielectric_constant": 4.18, "hse06_gap_between_levels_at_gamma_ev": 5.231, "failures": [], "structure_from_the_learned_potential": {"cubic_cell_side_angstrom": 10.82, "positions_angstrom": {"Hf": [[6.3, 7.489, 3.299], [8.533, 10.332, 4.051], [10.776, 2.97, 10.382], [10.626, 8.511, 5.768], [6.746, 6.891, 6.618], [7.755, 2.905, 8.853], [4.909, 3.082, 6.299], [3.318, 8.477, 0.685], [8.632, 10.701, 0.135], [7.606, 3.328, 1.847], [4.353, 3.215, 3.195], [10.043, 5.275, 7.249], [2.31, 0.628, 4.872], [0.172, 9.162, 2.03], [3.133, 7.789, 4.193], [2.336, 7.974, 7.71], [0.888, 10.299, 9.632], [1.583, 4.161, 4.961], [5.619, 0.321, 0.746], [9.152, 5.198, 4.131], [2.576, 0.823, 1.798], [4.568, 5.616, 1.142], [6.567, 7.889, 10.398], [5.266, 10.045, 5.643], [4.105, 10.458, 8.728], [3.164, 2.611, 9.667]], "O": [[0.187, 4.579, 3.505], [0.257, 6.447, 8.848], [2.202, 6.033, 4.153], [3.22, 4.631, 2.26], [6.159, 7.011, 8.561], [4.068, 10.12, 1.647], [0.445, 4.776, 0.483], [8.961, 4.187, 5.935], [3.092, 6.285, 8.337], [9.608, 3.835, 8.723], [6.726, 2.734, 7.138], [5.609, 5.175, 6.746], [8.684, 6.872, 7.464], [7.287, 1.34, 1.405], [5.062, 9.511, 10.184], [0.922, 10.382, 5.843], [4.595, 1.227, 10.059], [9.364, 1.227, 4.578], [2.327, 0.738, 8.82], [4.629, 7.114, 10.581], [6.483, 6.868, 1.371], [4.086, 1.142, 5.826], [10.075, 8.933, 3.913], [9.141, 9.856, 6.159], [8.428, 6.956, 10.328], [10.217, 9.237, 10.721], [8.878, 1.457, 7.354], [7.465, 6.464, 4.583], [10.333, 0.969, 10.026], [1.039, 4.871, 6.657], [2.609, 2.096, 3.413], [1.424, 3.594, 9.141], [5.053, 7.656, 5.002], [1.666, 10.04, 0.67], [7.484, 1.038, 9.606], [5.909, 2.891, 4.483], [4.323, 7.263, 2.495], [5.78, 4.19, 1.941], [8.421, 5.28, 2.21], [0.391, 8.982, 8.062], [1.16, 2.22, 5.645], [6.705, 8.896, 6.576], [3.581, 3.92, 5.02], [6.499, 4.184, 9.607], [3.811, 9.188, 7.147], [8.925, 3.367, 0.323], [3.992, 3.344, 8.043], [9.359, 10.495, 2.07], [5.645, 0.126, 7.6], [1.777, 7.916, 5.818], [8.128, 9.398, 9.122], [3.584, 9.828, 4.458], [8.346, 3.315, 3.631], [6.774, 9.351, 3.596], [1.76, 2.085, 0.435], [2.002, 8.199, 2.511], [2.36, 6.612, 0.563], [6.99, 0.41, 5.345], [2.608, 8.959, 9.513], [7.081, 9.587, 0.733], [1.327, 10.759, 3.094], [4.517, 1.722, 1.824], [10.154, 6.56, 5.411], [3.727, 4.479, 10.376], [10.539, 7.143, 1.8]], "Sc": [[9.473, 5.819, 0.717], [5.034, 5.257, 8.685], [7.793, 2.404, 5.357], [1.377, 5.926, 2.305], [10.44, 1.046, 6.184], [9.544, 7.926, 9.038]], "Zr": [[7.649, 10.634, 7.557], [1.819, 5.512, 9.77]]}}, "structure_relaxed_by_dft": {"cubic_cell_side_angstrom": 10.757, "positions_angstrom": {"Hf": [[6.26, 7.536, 3.213], [8.472, 10.351, 4.066], [10.692, 2.962, 10.307], [10.443, 8.394, 5.782], [6.677, 6.897, 6.447], [7.7, 2.921, 8.924], [4.923, 3.055, 6.263], [3.311, 8.394, 0.698], [8.586, 10.662, 0.194], [7.564, 3.258, 1.877], [4.337, 3.184, 3.204], [10.003, 5.301, 7.156], [2.257, 0.57, 4.828], [0.164, 9.099, 2.073], [3.097, 7.683, 4.214], [2.254, 7.927, 7.676], [0.894, 10.269, 9.63], [1.572, 4.018, 4.884], [5.616, 0.284, 0.764], [9.12, 5.169, 4.044], [2.586, 0.811, 1.781], [4.583, 5.541, 1.105], [6.566, 7.841, 10.288], [5.232, 10.046, 5.555], [4.064, 10.364, 8.679], [3.114, 2.577, 9.569]], "O": [[0.204, 4.469, 3.423], [0.38, 6.534, 8.657], [2.203, 5.918, 4.139], [3.215, 4.587, 2.222], [6.237, 6.959, 8.431], [4.071, 10.011, 1.656], [0.403, 4.766, 0.436], [8.803, 4.284, 5.907], [3.099, 6.25, 8.255], [9.518, 3.935, 8.699], [6.714, 2.769, 7.172], [5.591, 5.161, 6.656], [8.827, 7.11, 7.206], [7.263, 1.253, 1.513], [5.089, 9.433, 10.11], [0.88, 10.224, 5.756], [4.442, 1.163, 10.099], [9.377, 1.244, 4.646], [2.288, 0.732, 8.702], [4.641, 7.018, 10.45], [6.502, 6.818, 1.335], [4.095, 1.141, 5.675], [9.928, 8.869, 3.922], [9.048, 9.856, 6.162], [8.417, 6.898, 10.156], [10.165, 9.182, 10.711], [8.835, 1.483, 7.432], [7.489, 6.534, 4.455], [10.23, 0.96, 9.949], [0.999, 4.728, 6.586], [2.537, 2.108, 3.39], [1.389, 3.561, 9.048], [5.06, 7.509, 4.954], [1.691, 9.941, 0.709], [7.311, 1.032, 9.665], [5.943, 2.93, 4.454], [4.303, 7.217, 2.443], [5.755, 4.131, 1.947], [8.364, 5.173, 2.14], [0.378, 9.064, 8.036], [1.175, 2.121, 5.688], [6.612, 8.897, 6.548], [3.571, 3.878, 5.006], [6.417, 4.211, 9.643], [3.756, 9.125, 7.08], [8.802, 3.194, 0.269], [3.995, 3.314, 7.992], [9.34, 10.481, 2.105], [5.548, 0.211, 7.547], [1.697, 7.811, 5.794], [8.05, 9.373, 9.101], [3.544, 9.714, 4.421], [8.386, 3.254, 3.616], [6.633, 9.415, 3.651], [1.708, 2.034, 0.413], [1.97, 8.094, 2.547], [2.328, 6.574, 0.543], [6.971, 0.496, 5.369], [2.605, 8.906, 9.474], [7.075, 9.473, 0.79], [1.316, 10.677, 3.07], [4.521, 1.651, 1.899], [10.189, 6.442, 5.251], [3.662, 4.442, 10.298], [10.43, 7.08, 1.862]], "Sc": [[9.404, 5.836, 0.698], [5.012, 5.284, 8.601], [7.809, 2.457, 5.39], [1.379, 5.864, 2.306], [10.398, 0.949, 6.282], [9.517, 7.977, 8.948]], "Zr": [[7.547, 10.632, 7.544], [1.825, 5.472, 9.678]]}}, "run_times": ["melt and quench on the learned potential PET-MAD-S 1.6 (with VASP's single points, to correct its pressure), 6 runs (99 atoms): 7,418 to 11,826 s each on 4 vCPUs (AMD EPYC).", "r²SCAN+rVV10 relaxation in VASP, 6 runs (99 atoms): 597 to 2,072 s each on 16 vCPUs (AMD EPYC, Intel Xeon).", "r²SCAN response to a field in VASP, 4 runs (99 atoms): 1,977 to 2,733 s each on 16 vCPUs (AMD EPYC).", "r²SCAN+rVV10 force constants in VASP, 4 runs (99 atoms): 685 to 1,197 s each on 16 vCPUs (AMD EPYC, Intel Xeon).", "r²SCAN+rVV10 elastic constants in VASP, 6 runs (99 atoms): 1,379 to 2,076 s each on 16 vCPUs (AMD EPYC, Intel Xeon).", "HSE06 levels in VASP, 4 runs (99 atoms): 198 to 399 s each on 16 vCPUs (AMD EPYC, Intel Xeon).", "r²SCAN optical spectrum in VASP, 4 runs (99 atoms): 641 to 1,258 s each on 16 vCPUs (AMD EPYC, Intel Xeon)."]}